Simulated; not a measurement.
{"material": "amorphous SiO₂/largely crystalline HfO₂ with an oxide layer of 75% Ba and 25% Tb", "family": "dipole layers between amorphous silica and largely crystalline hafnia", "design": {"dopant": "Tb", "codopant": "Ba", "share": 75}, "added_cations_1e14_per_cm2": {"Ba": 5.44, "Tb": 1.81}, "method": "Learned potentials made this structure. NEP89 quenched the two films, and PET-MAD relaxed them, and then, with every mass set to 25 u, melted the middle of the stack at 5000 K, held it at 3200 K for 4.5 ps, cooled it to 1400 K in 9 ps and then to 100 K, and relaxed it. r²SCAN in our DFT code at 500 eV (PAW, Γ point, dipole correction) then relaxed it for up to 12 steps, towards 0.12 eV/Å. Atoms tagged 0 stayed where the potentials put them, and those tagged 2 moved as one body. The undoped stacks' and crystalline oxides' values were calculated beforehand in our DFT code, with the same PAW files. A threshold shift is the vacuum step of a blank, which is the same stack with a layer of HfO₂, less this stack's. The learned potential is poor for open 4f shells, so it melted Y in place of Tb, and only the DFT relaxation tells the two apart. There Tb is trivalent, with its 4f electrons held in the core, so their levels are left out of the gap.", "check_against_measurements": "This method missed its check: for six elements, differences between mean shifts were 0.32 V off, where 0.25 was allowed and predicting no change gives 0.44. That supports a large change's direction, and not its size. The other quantities are unchecked. No measured shift was compared for Ba. No measured shift was compared for Tb.", "limits": "There is no silicon channel, gate metal or fixed charge, and the layer was put at the interface by hand. The potentials have no explicit long-range electrostatics. PET-MAD's energies favour large dipoles more than r²SCAN's do, so it probably exaggerates differences between layers. The slab's free faces can set its gap. The melt's height is fixed by an assumed volume for each oxide, which the added thickness mostly repeats.", "note": "This is one small glass. Its step scatters from glass to glass by 0.6 to 1.2 V, depending on the layer, so only the mean of many is a prediction. A state's shares are as our DFT code divides it among the atoms, and another division would give other shares.", "caution": "Some of these results are doubtful; see the notes after them.", "zero_of_the_shifts": "The blank only adds HfO₂ to HfO₂, which should shift nothing, yet its vacuum step lies 0.26 ± 0.05 V from that of the stack with no layer, for an unknown cause. So the zero of these shifts is unsure by about that much, and those from the blank were mostly more negative than the measured ones.", "threshold_shift_of_all_cells_V": {"mean": -1.059, "standard_error": 0.084, "cells": 127, "mean_from_the_stack_with_no_layer": -0.798}, "r2SCAN": {"vacuum_step_hafnia_less_silica_eV": 0.604, "slab_gap_eV": 3.083, "highest_filled_state_shares": {"Si": 0.0, "O": 0.94, "Hf": 0.05, "Ba": 0.0, "Tb": 0.0}, "lowest_empty_state_shares": {"Si": 0.22, "O": 0.68, "Hf": 0.01, "Ba": 0.09, "Tb": 0.0}, "threshold_shift_V": -2.209, "largest_force_left_eV_per_angstrom": 0.075, "dopants": {"Ba": {"effective_coordination_number": 4.77, "oxygen_bond_angstrom": 2.656, "share_of_its_oxygens_on_Si": 0.73, "share_of_its_oxygens_on_Hf": 0.32}, "Tb": {"effective_coordination_number": 6.02, "oxygen_bond_angstrom": 2.336, "share_of_its_oxygens_on_Si": 0.33, "share_of_its_oxygens_on_Hf": 0.67}}, "Si_O_Si_bridges": 42, "oxygens_on_one_Si": 12, "O_O_bonds": 0}, "structure_from_the_learned_potentials": {"cell_angstrom": [10.5, 10.5, 30.0], "elements": "Si Si O O Si O O Si O Si Si Si O O O O Si Si O O O O Si O O O O O Si O Si O O O O O Si O Si O Si O O O O O O O O O Si O Si Si Si Si O Si O O O O O Si Si O O O O O O Si O Hf O Hf O O O O O O O O O Hf O Hf Hf O O O O O O Hf Hf O Hf Hf O O O O O O Hf Hf O Hf Hf Hf O O Hf O Hf O O Hf O Hf O O Hf Hf O Hf O O O O O O Hf O O O O Hf O Hf O O O O Ba Ba Ba O O Ba Tb Ba O O O O O Ba Tb", "tags": "01100001000110100010110101011010010101101011100000010111000111101101010122212111112121121221121211112112222111212221222222221211222111221122111111111111111111111", "positions_angstrom": [[4.136, 7.156, 6.514], [6.977, 0.357, 10.608], [8.607, 5.227, 13.734], [8.192, 3.64, 8.833], [0.783, 10.255, 6.166], [3.46, 0.611, 9.198], [5.888, 6.121, 8.733], [4.278, 6.328, 11.919], [10.328, 5.417, 8.111], [1.398, 2.364, 6.66], [1.23, 7.497, 6.085], [8.158, 10.1, 15.549], [7.777, 9.464, 10.751], [1.045, 3.868, 6.236], [2.281, 4.193, 10.544], [9.166, 0.664, 9.031], [3.33, 0.616, 7.591], [4.938, 7.411, 9.13], [4.702, 4.945, 11.171], [4.761, 0.127, 7.052], [9.718, 2.996, 14.936], [0.07, 5.576, 15.443], [5.347, 4.935, 7.711], [6.188, 0.962, 9.254], [4.253, 4.158, 8.62], [7.644, 0.195, 14.132], [7.31, 9.97, 7.267], [1.325, 6.574, 10.068], [9.0, 8.305, 10.972], [4.71, 5.647, 6.395], [8.474, 3.102, 10.335], [0.608, 2.029, 8.041], [0.932, 1.259, 5.531], [1.005, 0.587, 10.424], [3.703, 7.352, 8.073], [2.617, 6.184, 12.239], [5.804, 9.42, 7.336], [4.322, 2.497, 10.682], [8.98, 5.486, 12.19], [8.168, 1.87, 6.886], [0.092, 1.424, 9.474], [9.794, 10.191, 6.763], [1.528, 1.029, 16.592], [7.722, 1.775, 11.065], [4.961, 6.649, 13.277], [0.265, 6.257, 5.642], [1.03, 7.616, 7.715], [5.348, 8.243, 6.268], [2.071, 10.156, 7.185], [5.714, 8.797, 8.839], [7.937, 3.423, 7.259], [10.037, 2.684, 10.401], [8.584, 0.428, 7.51], [4.754, 1.081, 10.066], [3.87, 3.967, 10.196], [1.534, 5.477, 11.233], [6.418, 3.913, 7.082], [10.377, 4.962, 6.549], [2.784, 7.264, 5.658], [4.406, 7.437, 10.675], [10.106, 8.967, 11.876], [8.22, 4.321, 11.346], [9.804, 0.013, 15.688], [0.256, 6.779, 8.88], [9.36, 4.581, 15.105], [8.426, 6.934, 11.713], [2.973, 2.084, 6.962], [9.545, 7.682, 9.52], [0.846, 8.879, 5.315], [0.111, 5.246, 11.963], [8.918, 4.305, 6.304], [0.985, 10.395, 15.551], [3.612, 0.377, 24.621], [10.232, 7.374, 23.157], [6.098, 2.125, 22.857], [8.76, 5.681, 20.527], [6.096, 5.624, 22.864], [7.418, 7.339, 20.885], [2.23, 4.072, 20.482], [10.042, 5.37, 18.929], [2.28, 7.309, 20.401], [4.6, 8.882, 18.9], [0.847, 9.123, 22.865], [1.542, 8.952, 16.102], [0.845, 5.625, 22.87], [0.738, 0.317, 19.449], [1.891, 3.95, 17.498], [2.319, 2.126, 24.249], [3.427, 2.037, 20.566], [8.861, 3.874, 24.626], [8.822, 2.13, 22.662], [3.928, 3.063, 15.651], [9.969, 0.467, 21.043], [3.574, 2.132, 22.665], [7.452, 3.9, 20.825], [10.232, 3.875, 23.154], [3.054, 2.268, 17.201], [9.871, 7.377, 21.01], [0.741, 3.802, 19.184], [8.548, 2.161, 20.526], [6.097, 9.124, 22.862], [9.85, 9.447, 18.954], [4.531, 2.437, 18.768], [3.573, 9.123, 22.668], [3.61, 3.874, 24.624], [8.819, 5.624, 22.669], [2.318, 5.623, 24.254], [3.272, 9.072, 20.518], [4.693, 0.434, 20.804], [8.594, 9.096, 20.487], [2.318, 9.123, 24.252], [3.346, 9.079, 17.188], [8.861, 0.377, 24.616], [8.859, 7.374, 24.627], [7.567, 9.123, 24.25], [4.756, 3.774, 21.027], [10.235, 0.375, 23.149], [6.42, 3.873, 24.675], [3.569, 5.624, 22.667], [7.569, 2.126, 24.246], [3.609, 7.374, 24.622], [4.985, 0.375, 23.151], [6.422, 0.376, 24.675], [1.169, 3.873, 24.681], [3.36, 5.727, 20.613], [7.567, 5.623, 24.252], [7.212, 8.854, 18.862], [6.016, 3.988, 19.412], [1.172, 0.376, 24.675], [1.169, 7.377, 24.685], [6.419, 7.375, 24.678], [2.113, 9.442, 18.785], [9.926, 2.131, 18.86], [4.267, 0.318, 16.822], [4.981, 3.874, 23.15], [8.821, 9.121, 22.667], [1.989, 1.933, 19.097], [10.003, 3.805, 20.999], [0.847, 2.126, 22.862], [4.982, 7.372, 23.151], [7.21, 5.673, 18.957], [6.041, 7.324, 19.461], [7.503, 0.431, 20.454], [4.751, 7.417, 21.064], [2.148, 0.276, 20.946], [7.245, 2.473, 18.696], [9.801, 1.17, 12.983], [2.632, 5.441, 15.458], [2.016, 9.293, 11.777], [4.122, 7.491, 16.387], [7.422, 0.598, 16.676], [9.947, 7.466, 17.294], [8.715, 2.397, 16.939], [6.425, 6.604, 15.329], [1.429, 0.111, 14.016], [7.972, 8.538, 15.814], [5.43, 0.252, 11.358], [8.169, 4.497, 16.235], [4.676, 5.629, 19.079], [5.25, 1.166, 14.527], [6.098, 0.326, 18.725]]}, "structure_after_r2SCAN": {"cell_angstrom": [10.5, 10.5, 30.0], "elements": "Si Si O O Si O O Si O Si Si Si O O O O Si Si O O O O Si O O O O O Si O Si O O O O O Si O Si O Si O O O O O O O O O Si O Si Si Si Si O Si O O O O O Si Si O O O O O O Si O Hf O Hf O O O O O O O O O Hf O Hf Hf O O O O O O Hf Hf O Hf Hf O O O O O O Hf Hf O Hf Hf Hf O O Hf O Hf O O Hf O Hf O O Hf Hf O Hf O O O O O O Hf O O O O Hf O Hf O O O O Ba Ba Ba O O Ba Tb Ba O O O O O Ba Tb", "tags": "01100001000110100010110101011010010101101011100000010111000111101101010122212111112121121221121211112112222111212221222222221211222111221122111111111111111111111", "positions_angstrom": [[4.136, 7.156, 6.514], [7.022, 0.372, 10.613], [8.74, 5.294, 13.695], [8.192, 3.64, 8.833], [0.783, 10.255, 6.166], [3.46, 0.611, 9.198], [5.888, 6.121, 8.733], [4.341, 6.309, 11.909], [10.328, 5.417, 8.111], [1.398, 2.364, 6.66], [1.23, 7.497, 6.085], [8.541, 10.157, 15.29], [7.817, 9.477, 10.715], [1.045, 3.868, 6.236], [2.306, 4.183, 10.532], [9.166, 0.664, 9.031], [3.33, 0.616, 7.591], [4.938, 7.411, 9.13], [4.745, 4.926, 11.151], [4.761, 0.127, 7.052], [10.117, 3.124, 14.656], [0.384, 5.722, 15.177], [5.347, 4.935, 7.711], [6.215, 0.955, 9.244], [4.253, 4.158, 8.62], [8.034, 0.21, 13.854], [7.31, 9.97, 7.267], [1.375, 6.577, 10.022], [9.048, 8.336, 10.952], [4.71, 5.647, 6.395], [8.487, 3.124, 10.339], [0.608, 2.029, 8.041], [0.932, 1.259, 5.531], [1.035, 0.596, 10.378], [3.703, 7.352, 8.073], [2.675, 6.182, 12.199], [5.804, 9.42, 7.336], [4.349, 2.483, 10.658], [9.031, 5.53, 12.143], [8.168, 1.87, 6.886], [0.092, 1.425, 9.462], [9.794, 10.191, 6.763], [1.873, 1.239, 16.332], [7.735, 1.803, 11.056], [5.056, 6.61, 13.25], [0.265, 6.257, 5.642], [1.03, 7.616, 7.715], [5.348, 8.243, 6.268], [2.071, 10.156, 7.185], [5.714, 8.797, 8.839], [7.937, 3.423, 7.259], [10.05, 2.704, 10.361], [8.584, 0.428, 7.51], [4.783, 1.067, 10.056], [3.891, 3.955, 10.197], [1.581, 5.489, 11.197], [6.418, 3.913, 7.082], [10.377, 4.962, 6.549], [2.784, 7.264, 5.658], [4.432, 7.432, 10.671], [10.204, 8.975, 11.795], [8.242, 4.36, 11.325], [10.185, 0.122, 15.454], [0.256, 6.779, 8.88], [9.702, 4.672, 14.958], [8.461, 6.974, 11.684], [2.973, 2.084, 6.962], [9.547, 7.68, 9.489], [0.846, 8.879, 5.315], [0.141, 5.259, 11.865], [8.918, 4.305, 6.304], [1.382, 10.548, 15.335], [4.169, 0.544, 24.332], [10.789, 7.542, 22.868], [6.655, 2.293, 22.568], [9.308, 5.855, 20.246], [6.652, 5.792, 22.575], [7.963, 7.502, 20.616], [2.791, 4.248, 20.18], [10.597, 5.55, 18.656], [2.84, 7.465, 20.091], [5.137, 9.049, 18.591], [1.403, 9.291, 22.576], [1.983, 9.127, 15.868], [1.401, 5.793, 22.581], [1.276, 0.487, 19.185], [2.348, 4.095, 17.209], [2.876, 2.293, 23.96], [3.971, 2.215, 20.279], [9.417, 4.041, 24.336], [9.378, 2.298, 22.372], [4.375, 3.254, 15.395], [10.515, 0.624, 20.765], [4.131, 2.3, 22.376], [8.001, 4.07, 20.523], [10.788, 4.042, 22.865], [3.515, 2.416, 16.932], [10.423, 7.55, 20.7], [1.26, 3.968, 18.936], [9.083, 2.318, 20.266], [6.653, 9.292, 22.573], [10.374, 9.648, 18.654], [5.042, 2.613, 18.451], [4.129, 9.29, 22.379], [4.167, 4.042, 24.334], [9.375, 5.791, 22.38], [2.875, 5.791, 23.965], [3.815, 9.232, 20.241], [5.243, 0.608, 20.493], [9.15, 9.261, 20.214], [2.874, 9.291, 23.963], [3.828, 9.23, 16.928], [9.417, 0.545, 24.326], [9.416, 7.542, 24.338], [8.124, 9.291, 23.961], [5.32, 3.938, 20.721], [10.792, 0.543, 22.859], [6.976, 4.041, 24.386], [4.126, 5.791, 22.378], [8.126, 2.293, 23.956], [4.166, 7.541, 24.333], [5.541, 0.543, 22.862], [6.978, 0.544, 24.386], [1.726, 4.041, 24.392], [3.928, 5.894, 20.324], [8.124, 5.791, 23.963], [7.763, 9.018, 18.596], [6.575, 4.146, 19.109], [1.728, 0.543, 24.386], [1.726, 7.544, 24.396], [6.976, 7.543, 24.388], [2.639, 9.607, 18.519], [10.465, 2.278, 18.612], [4.641, 0.501, 16.483], [5.538, 4.042, 22.861], [9.378, 9.288, 22.378], [2.518, 2.104, 18.828], [10.548, 3.967, 20.714], [1.404, 2.294, 22.573], [5.538, 7.54, 22.862], [7.768, 5.855, 18.665], [6.599, 7.49, 19.191], [8.049, 0.584, 20.213], [5.3, 7.59, 20.769], [2.701, 0.443, 20.672], [7.778, 2.577, 18.442], [10.131, 1.288, 12.826], [2.994, 5.611, 15.253], [2.131, 9.254, 11.701], [4.536, 7.614, 16.136], [7.811, 0.684, 16.381], [10.397, 7.632, 17.048], [9.262, 2.371, 16.709], [6.777, 6.647, 15.249], [1.774, 0.24, 13.777], [8.373, 8.597, 15.564], [5.472, 0.251, 11.348], [8.606, 4.48, 16.155], [5.234, 5.795, 18.771], [5.75, 1.396, 14.335], [6.607, 0.482, 18.524]]}, "notes_on_the_results": {"known_limit": "Where our DFT code holds a lanthanide's 4f shell in the core, it uses pslibrary's PAW files with an added f projector. That projector was set by agreement with VASP, so a repeat in VASP isn't wholly independent. "}, "run_times": ["melt and quench of 2 cells with the learned potential PET-MAD, 64 runs (161 atoms): 2,252 to 5,806 s each on 4 vCPUs (AMD EPYC, Intel Xeon).", "r²SCAN relaxation in our DFT code, 127 runs (161 atoms): 147 to 1,047 s each on 16 vCPUs (AMD EPYC, Intel Xeon).", "HSE06 single point in our DFT code, 4 runs (161 atoms): 501 to 868 s each on 16 vCPUs (AMD EPYC, Intel Xeon)."]}